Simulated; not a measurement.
{"material": "Rh(001) on HfO₂(101) (tetragonal zirconia structure)", "family": "metal films on oxides and halides", "design": {"metal": "Rh(001)", "substrate": "t-HfO2(101)"}, "interface": "Rh(001) on HfO₂(101) (tetragonal zirconia structure)", "metal_structure": "fcc", "model": "A clean film on a clean face, at 0 K. It is strained to a common cell with at least six of its atoms to a layer, and never to a smaller one or a multiple of that, even where the two lattices match, so it usually meets the face at many different sites. The work of adhesion is the work to part them, or twice the metal's surface energy if that is less. The contact angle follows from it by the Young–Dupré equation.", "method": "r²SCAN+rVV10 with PAW at 450 eV, in the DFT code. The learned potential PET-MAD searched for the face's reconstruction and the film's placing, and DFT relaxed the lowest that it found, with the ceramic's lower half held and the film's outer layers rigid. There is no dipole correction. Each material's crystal and surface energy, and an insulator's band edges, were calculated once beforehand, and aren't among this design's timed runs.", "check_against_measurements": {"summary": "The work of adhesion was compared with published wetting, mostly read at second hand (Harding 1970, Ogino 1973, Li 1992, Gladkikh 2015, and others). Nearly all is of liquid drops, whose works were divided by 0.78, the median ratio of the liquids' measured tensions to the calculated surface energies. On 46 pairs, changes were 0.73 J/m² off, against 0.84 for predicting none, but changes of substrate alone were no better than predicting none, and Fe, Co and Ni on silica came out about 1 J/m² too low. So the least change is supported only for a change of metal. A single contact angle, fitted to all pairs, does better, at 0.60. Pairs that reacted in the laboratory were left out, though some are allowed here, such as Ti on MgO. The angle was not scored, and the height and the barrier are unchecked. Three pairs that were found later, on Y₂O₃ and BaTiO₃, were missed by 0.4 to 0.6 J/m², and leave those figures nearly as they are. Only 16 of the listed crystals were compared, so the rest are unchecked, as are films of Sb, Bi and compounds.", "properties": {"work of adhesion": {"bar": "missed, with an error in a change of 0.73 J/m² where at most 0.45 was allowed, and 73% of signs right where 80% were needed", "least_change_taken_as_resolved": "0.8 J/m²"}}, "failed": {"a work of adhesion's change between two substrates": "an error in a change of 0.68 J/m², against a bar of 0.45 and 0.60 for predicting no change"}}, "known_limit": "The work to part is the strained film's, while the metal's surface energy is the unstrained one. The contact angle, the cap on the work of adhesion and any interface energy therefore mix the two, and may be biased where the strain changes the film's area by over 5%, as it does in this cell. The size of that bias wasn't calculated.", "work_of_adhesion_J_per_m2": 1.64, "work_to_part_J_per_m2": 1.64, "work_to_part_before_sides_relax_J_per_m2": 2.07, "work_to_part_by_PET_MAD_J_per_m2": 0.98, "contact_angle_degrees": 118, "metal_surface_energy_J_per_m2": 3.08, "ceramic_surface_energy_mean_of_both_faces_J_per_m2": 1.57, "first_layer_above_highest_ceramic_atom_angstrom": 1.63, "first_layer_to_nearest_ceramic_atom": {"Rh–O": {"least_angstrom": 2.04, "mean_angstrom": 2.44}, "Rh–Hf": {"least_angstrom": 2.76, "mean_angstrom": 3.07}}, "in_the_top_angstrom_of_a_cell_of_the_bare_face": "2 O and 2 Hf", "area_angstrom2": 67.3, "film_principal_strains": [-0.0153, -0.0476], "angle_as_laid_between_film_shortest_in_plane_bond_and_face_shortest_repeat_degrees": 14.1, "k_mesh": [4, 3, 1], "electron_barrier_with_HSE06_edges_eV": 2.88, "ceramic_HSE06_gap_on_its_mesh_eV": 6.36, "barrier_range_over_the_middle_atoms_eV": 0.55, "barrier_definition": "The bulk's HSE06 conduction edge, lined up on the electrostatic potential at the slab's middle atoms, less the slab's r²SCAN+rVV10 Fermi level. The range is the span of those atoms' line-ups. That span is between single sites of a thin, relaxed slab, and isn't the mean's error. In 173 test designs the innermost atoms alone moved the mean by at most about 0.25 eV.", "bulk_HSE06_and_r2SCAN_edges_seconds_on_16_CPUs": 11, "structure_relaxed_by_PET_MAD": {"cell_angstrom": [[-6.285, 3.569, 0.0], [-6.285, -7.137, 0.0], [0.0, 0.0, 26.347]], "elements": ["O", "O", "O", "O", "O", "O", "Hf", "Hf", "Hf", "Hf", "Hf", "Hf", "O", "O", "O", "O", "O", "O", "O", "O", "O", "O", "O", "O", "Hf", "Hf", "Hf", "Hf", "Hf", "Hf", "O", "O", "O", "O", "O", "O", "O", "O", "O", "O", "O", "O", "Hf", "Hf", "Hf", "Hf", "Hf", "Hf", "O", "O", "O", "O", "O", "O", "Rh", "Rh", "Rh", "Rh", "Rh", "Rh", "Rh", "Rh", "Rh", "Rh", "Rh", "Rh", "Rh", "Rh", "Rh", "Rh", "Rh", "Rh", "Rh", "Rh", "Rh", "Rh", "Rh", "Rh", "Rh", "Rh", "Rh", "Rh", "Rh", "Rh", "Rh", "Rh", "Rh", "Rh", "Rh", "Rh", "Rh", "Rh", "Rh", "Rh"], "positions_angstrom": [[-7.322, -1.971, 5.5], [-7.322, -5.54, 5.5], [-7.322, 1.598, 5.5], [-10.786, -3.613, 5.749], [-4.501, -0.045, 5.749], [-4.501, -3.613, 5.749], [-8.534, -3.506, 6.448], [-2.248, 0.063, 6.448], [-8.534, 0.063, 6.448], [-5.469, -5.418, 6.359], [-5.469, 1.719, 6.359], [-5.469, -1.849, 6.359], [-9.366, -1.778, 7.045], [-9.366, -5.347, 7.045], [-3.081, -1.778, 7.045], [-6.664, -3.693, 7.266], [-0.379, -0.125, 7.266], [-6.664, -0.125, 7.266], [-5.237, -5.47, 8.417], [-5.237, 1.667, 8.417], [-5.237, -1.901, 8.417], [-8.788, -3.569, 8.719], [-2.503, -0.0, 8.719], [-8.788, -0.0, 8.719], [-6.492, -3.569, 9.303], [-0.207, -0.0, 9.303], [-6.492, -0.0, 9.303], [-9.635, -1.784, 9.303], [-3.35, 1.784, 9.303], [-3.35, -1.784, 9.303], [-7.332, -1.796, 9.986], [-7.356, -5.372, 9.956], [-7.36, 1.773, 9.882], [-10.891, -3.641, 10.172], [-4.648, -0.133, 10.241], [-4.606, -3.642, 10.157], [-9.487, -1.83, 11.383], [-3.211, 1.723, 11.355], [-3.15, -1.922, 11.465], [-6.701, -3.617, 11.634], [-0.419, -0.045, 11.624], [-6.901, 0.035, 11.764], [-10.678, -3.584, 12.202], [-4.447, -0.025, 12.282], [-4.524, -3.589, 12.196], [-7.573, -1.843, 12.283], [-7.589, -5.395, 12.228], [-7.574, 1.855, 12.359], [-5.378, -5.424, 12.855], [-5.295, 1.784, 12.882], [-5.416, -1.787, 12.678], [-8.77, -3.644, 13.036], [-2.516, 0.031, 13.08], [-9.172, -0.301, 13.423], [-13.013, 2.675, 15.094], [-9.857, 0.928, 15.059], [-9.237, -1.605, 15.109], [-12.394, 0.184, 15.109], [-11.751, -2.3, 14.93], [-11.179, -4.862, 14.941], [-14.9, -0.533, 15.023], [-14.266, -3.06, 14.94], [-7.367, 1.592, 15.16], [-10.524, 3.384, 15.214], [-5.782, 0.716, 17.054], [-8.927, 2.49, 17.043], [-8.296, -0.014, 17.023], [-11.443, 1.756, 16.984], [-10.843, -0.731, 17.025], [-10.217, -3.208, 16.92], [-13.981, 1.057, 17.02], [-13.36, -1.444, 16.924], [-12.702, -3.905, 16.946], [-15.851, -2.119, 16.98], [-13.025, 2.668, 18.953], [-9.882, 0.883, 18.953], [-9.254, -1.615, 18.953], [-12.396, 0.17, 18.953], [-11.768, -2.328, 18.953], [-11.139, -4.826, 18.953], [-14.91, -0.544, 18.953], [-14.282, -3.042, 18.953], [-7.368, 1.597, 18.953], [-10.511, 3.381, 18.953], [-5.797, 0.705, 20.847], [-8.94, 2.489, 20.847], [-8.311, -0.009, 20.847], [-11.454, 1.776, 20.847], [-10.825, -0.722, 20.847], [-10.196, -3.221, 20.847], [-13.968, 1.062, 20.847], [-13.339, -1.436, 20.847], [-12.711, -3.934, 20.847], [-15.853, -2.15, 20.847]]}, "structure_relaxed_by_DFT": {"cell_angstrom": [[-6.285, 3.569, 0.0], [-6.285, -7.137, 0.0], [0.0, 0.0, 26.347]], "elements": ["O", "O", "O", "O", "O", "O", "Hf", "Hf", "Hf", "Hf", "Hf", "Hf", "O", "O", "O", "O", "O", "O", "O", "O", "O", "O", "O", "O", "Hf", "Hf", "Hf", "Hf", "Hf", "Hf", "O", "O", "O", "O", "O", "O", "O", "O", "O", "O", "O", "O", "Hf", "Hf", "Hf", "Hf", "Hf", "Hf", "O", "O", "O", "O", "O", "O", "Rh", "Rh", "Rh", "Rh", "Rh", "Rh", "Rh", "Rh", "Rh", "Rh", "Rh", "Rh", "Rh", "Rh", "Rh", "Rh", "Rh", "Rh", "Rh", "Rh", "Rh", "Rh", "Rh", "Rh", "Rh", "Rh", "Rh", "Rh", "Rh", "Rh", "Rh", "Rh", "Rh", "Rh", "Rh", "Rh", "Rh", "Rh", "Rh", "Rh"], "positions_angstrom": [[-7.322, -1.971, 5.5], [-7.322, -5.54, 5.5], [-7.322, 1.598, 5.5], [-10.786, -3.613, 5.749], [-4.501, -0.045, 5.749], [-4.501, -3.613, 5.749], [-8.534, -3.506, 6.448], [-2.248, 0.063, 6.448], [-8.534, 0.063, 6.448], [-5.469, -5.418, 6.359], [-5.469, 1.719, 6.359], [-5.469, -1.849, 6.359], [-9.366, -1.778, 7.045], [-9.366, -5.347, 7.045], [-3.081, -1.778, 7.045], [-6.664, -3.693, 7.266], [-0.379, -0.125, 7.266], [-6.664, -0.125, 7.266], [-5.237, -5.47, 8.417], [-5.237, 1.667, 8.417], [-5.237, -1.901, 8.417], [-8.788, -3.569, 8.719], [-2.503, 0.0, 8.719], [-8.788, 0.0, 8.719], [-6.492, -3.569, 9.303], [-0.207, 0.0, 9.303], [-6.492, 0.0, 9.303], [-9.635, -1.784, 9.303], [-3.35, 1.784, 9.303], [-3.35, -1.784, 9.303], [-7.35, -1.802, 9.919], [-7.362, -5.366, 9.918], [-7.384, 1.782, 9.789], [-10.891, -3.65, 10.157], [-4.642, -0.108, 10.226], [-4.608, -3.633, 10.149], [-9.491, -1.847, 11.358], [-3.194, 1.726, 11.347], [-3.149, -1.898, 11.463], [-6.728, -3.604, 11.6], [-0.44, -0.047, 11.572], [-6.987, 0.057, 11.657], [-10.672, -3.574, 12.184], [-4.396, -0.022, 12.271], [-4.556, -3.549, 12.187], [-7.592, -1.804, 12.268], [-7.583, -5.388, 12.205], [-7.562, 1.858, 12.368], [-5.394, -5.418, 12.795], [-5.306, 1.778, 12.814], [-5.457, -1.737, 12.585], [-8.771, -3.637, 13.01], [-2.48, 0.05, 13.066], [-9.21, -0.35, 13.379], [-12.973, 2.64, 15.032], [-9.815, 0.896, 14.976], [-9.197, -1.652, 15.046], [-12.346, 0.163, 15.077], [-11.732, -2.34, 14.887], [-11.12, -4.894, 14.894], [-14.851, -0.568, 14.981], [-14.235, -3.084, 14.941], [-7.316, 1.557, 15.097], [-10.498, 3.342, 15.137], [-5.74, 0.687, 16.986], [-8.886, 2.461, 16.97], [-8.257, -0.046, 16.966], [-11.395, 1.729, 16.955], [-10.804, -0.76, 16.961], [-10.18, -3.236, 16.892], [-13.935, 1.032, 16.966], [-13.32, -1.469, 16.908], [-12.669, -3.939, 16.915], [-15.817, -2.152, 16.934], [-12.985, 2.644, 18.908], [-9.842, 0.86, 18.908], [-9.213, -1.638, 18.908], [-12.356, 0.146, 18.908], [-11.728, -2.352, 18.908], [-11.099, -4.85, 18.908], [-14.87, -0.567, 18.908], [-14.242, -3.065, 18.908], [-7.328, 1.574, 18.908], [-10.47, 3.358, 18.908], [-5.756, 0.682, 20.802], [-8.899, 2.466, 20.802], [-8.271, -0.032, 20.802], [-11.413, 1.752, 20.802], [-10.785, -0.746, 20.802], [-10.156, -3.244, 20.802], [-13.927, 1.039, 20.802], [-13.299, -1.46, 20.802], [-12.67, -3.958, 20.802], [-15.813, -2.173, 20.802]]}, "notes_on_the_results": {"warnings": ["The ceramic's highest atom, from which the height is taken, is one O that stands 0.28 Å higher than the top of the bare face. It needn't have risen alone."]}, "run_times": ["search of a film's placings with PET-MAD (94 atoms): 57 s on 16 vCPUs (AMD EPYC).", "r²SCAN+rVV10 relaxation of a slab, 5 runs (40 to 94 atoms): 29 to 365 s each on 16 vCPUs (AMD EPYC, Intel Xeon).", "r²SCAN+rVV10 levels of a slab (94 atoms): 151 s on 16 vCPUs (Intel Xeon)."]}